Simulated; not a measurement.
{"formula": "Hf2Ni3Cu2", "space_group": "C2/m", "property": "Bader charges", "method": {"name": "r²SCAN, with Bader's analysis of the density", "program": "our DFT code", "known_error": "In our tests on over 100 crystals, our DFT code's and VASP's mean charges of an element differed by 0.01 e in the median, and by about 0.3 e at most, in perchlorates, where our DFT code's match a calculation with all the electrons."}, "notes": ["Sites are numbered by element in the order of the structure's list, and are given only where an element's atoms differ by 0.05 e or more.", "A Bader charge is not an oxidation state: in a salt it's usually smaller, and in an alloy it also counts how the atoms share the space.", "Our own script averages the atoms' charges, and gives any maximum of the density on a bond between two like atoms of a non-metal or metalloid to those atoms.", "Electrons between the atoms, as in an electride, count as an atom's unless the density has a maximum there.", "The values leave out spin–orbit coupling."], "structure": {"cell": {"a": 8.569, "b": 3.891, "c": 6.257, "beta": 112.3}, "sites": [["Hf", "4i", 0.3594, 0, 0.2282], ["Ni", "2a", 0, 0, 0], ["Ni", "4i", 0.3543, 0, 0.807], ["Cu", "4i", 0.1232, 0, 0.433]], "relaxed_in": "r²SCAN", "starting_structure": "a calculated one from the Alexandria database"}, "values": {"mean_charges_e": {"Hf": 1.61, "Ni": -0.73, "Cu": -0.52}, "charges_of_unlike_sites_e": {"Ni1": -0.49, "Ni2": -0.84}, "mean_basin_volumes_Å3": {"Hf": 13.7, "Ni": 13.7, "Cu": 14.1}}, "ground_state": {"method": "r²SCAN", "program": "our DFT code", "energy_above_hull_meV_per_atom": 77, "magnetic_order": "none"}, "run_times": {"this_property": ["Our DFT code, r²SCAN single point with Bader charges (7 atoms, 960 k-points): 27 s on 16 vCPUs (Intel Xeon)."]}}